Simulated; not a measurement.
{"formula": "HfCu7Al5", "space_group": "Imm2", "property": "orbital make-up of the electronic states", "method": {"name": "r²SCAN, with Löwdin's projections of the states", "program": "our DFT code", "known_error": "In our tests on 61 crystals, our DFT code and VASP agreed within 0.05 eV on a centre and 1 point on a share nine times in ten, but another choice of orbitals often changes a share by 10 to 60% of itself, and typically moves a centre by 0.1 eV, or by 0.3 for an early metal's d and 0.7 for a metal's p."}, "notes": ["Our DFT code projects the states on free atoms' orbitals, made orthogonal by Löwdin's method, and our own script averages over energy, so counts and shares are approximate.", "A shell's centre is the mean energy of the middle 80% of its filled states, over all its element's atoms, and its marks are the means around their 10% and 90% points. Its count includes its share of the bonds, so a formally empty shell has one too.", "Energies are from the Fermi level, and states are counted down to −12 eV, or −17 for Hf 5d and Al 3p. A shell may have gaps between its marks, so its centre is a mean and needn't be a level. Weight in a distant band can pull a mark far out, and the centre too.", "Densities of states are of both spins, and are converged to about 5%, except beside narrow peaks and in dips. Those at the Fermi level are averaged over about 0.1 eV, so beside a steep edge they take in its tail.", "The rest of the states lies in shells that aren't named, such as most elements' outer s, or in no orbital, as between the atoms. Most metals' empty p shells aren't projected on, so their neighbours' counts and shares take in part of that weight.", "These states are calculated without spin–orbit coupling, which would split Hf 5d."], "values": {"filled_shells": {"Hf 5d": {"electrons_per_atom": 3.3, "centre_eV": -2.32, "lower_mark_eV": -5.9, "upper_mark_eV": -0.4}, "Cu 3d": {"electrons_per_atom": 9.7, "centre_eV": -3.62, "lower_mark_eV": -5.0, "upper_mark_eV": -2.3}, "Al 3p": {"electrons_per_atom": 2.5, "centre_eV": -3.96, "lower_mark_eV": -8.1, "upper_mark_eV": -0.8}}, "states_at_the_fermi_level_per_eV_per_atom": 0.26, "mean_states_per_eV_per_atom_in_ranges_from_the_fermi_level": {"−1.5 to 0 eV": 0.43, "−0.3 to 0 eV": 0.27, "0 to 0.3 eV": 0.24, "0 to 1.5 eV": 0.27}, "shares_at_the_fermi_level_percent": {"Al 3p": 33, "Hf 5d": 25, "Cu 3d": 19, "the rest": 23}, "states_at_the_fermi_level_per_eV_per_atom_of_its_element": {"Hf 5d": 0.87, "Cu 3d": 0.092, "Al 3p": 0.23}}, "structure": {"cell": {"a": 4.88, "b": 8.443, "c": 8.492}, "sites": [["Hf", "2a", 0, 0, 0], ["Cu", "2b", 0, 0.5, 0.2943], ["Cu", "4d", 0, 0.2773, 0.503], ["Cu", "8e", 0.2494, 0.2519, 0.7558], ["Al", "2a", 0, 0, 0.3511], ["Al", "2a", 0, 0, 0.6619], ["Al", "2b", 0, 0.5, 0.699], ["Al", "4d", 0, 0.3433, 0.0095]], "relaxed_in": "r²SCAN", "starting_structure": "a calculated one, made by putting other elements into a structure from the Materials Project or the Crystallography Open Database and relaxing it with the learned potential PET-OMat"}, "ground_state": {"method": "r²SCAN", "program": "our DFT code", "energy_above_hull_meV_per_atom": 16, "magnetic_order": "none"}, "notes_on_the_results": {"notes": ["Within 1.5 eV of the Fermi level the density of states, per eV and atom and averaged over about 0.1 eV, is highest (0.60) at −1.20 eV. Within 1.5 eV of the Fermi level it is lowest (0.23) at +0.20 eV."]}, "run_times": {"this_property": ["Our DFT code, r²SCAN single point with density of states (13 atoms, 9×9×9 k-mesh, 16×16×16 k-mesh for the density of states): 2.2 min on 16 vCPUs (AMD EPYC)."]}}